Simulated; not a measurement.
{"formula": "Mg6Cu2Al", "space_group": "Immm", "property": "orbital make-up of the electronic states", "method": {"name": "r²SCAN, with Löwdin's projections of the states", "program": "our DFT code", "known_error": "In our tests on 61 crystals, our DFT code and VASP agreed within 0.05 eV on a centre and 1 point on a share nine times in ten, but another choice of orbitals often changes a share by 10 to 60% of itself, and typically moves a centre by 0.1 eV, or by 0.3 for an early metal's d and 0.7 for a metal's p."}, "notes": ["Our DFT code projects the states on free atoms' orbitals, made orthogonal by Löwdin's method, and our own script averages over energy, so counts and shares are approximate.", "A shell's centre is the mean energy of the middle 80% of its filled states, over all its element's atoms, and its marks are the means around their 10% and 90% points. Its count includes its share of the bonds, so a formally empty shell has one too.", "Energies are from the Fermi level, and states are counted down to −12 eV, or −17 for Al 3p. A shell may have gaps between its marks, so its centre is a mean and needn't be a level. Weight in a distant band can pull a mark far out, and the centre too.", "Densities of states are of both spins, and are converged to about 5%, except beside narrow peaks and in dips. Those at the Fermi level are averaged over about 0.1 eV, so beside a steep edge they take in its tail."], "caution": "Some of these results are doubtful; see the notes after them.", "values": {"filled_shells": {"Cu 3d": {"electrons_per_atom": 9.8, "centre_eV": -3.46, "lower_mark_eV": -4.0, "upper_mark_eV": -2.8}, "Al 3p": {"electrons_per_atom": 3.6, "centre_eV": -2.67, "lower_mark_eV": -5.2, "upper_mark_eV": -0.6}}, "states_at_the_fermi_level_per_eV_per_atom": 0.31, "mean_states_per_eV_per_atom_in_ranges_from_the_fermi_level": {"−1.5 to 0 eV": 0.35, "−0.3 to 0 eV": 0.29, "0 to 0.3 eV": 0.31, "0 to 1.5 eV": 0.36}, "shares_at_the_fermi_level_percent": {"Al 3p": 17, "Cu 3d": 4, "the rest": 80}, "states_at_the_fermi_level_per_eV_per_atom_of_its_element": {"Cu 3d": 0.049, "Al 3p": 0.47}}, "structure": {"cell": {"a": 8.14, "b": 8.713, "c": 9.658}, "sites": [["Mg", "8l", 0, 0.193, 0.1661], ["Mg", "8m", 0.3033, 0, 0.2498], ["Mg", "8n", 0.3122, 0.2887, 0], ["Cu", "4e", 0.1788, 0, 0], ["Cu", "4i", 0, 0, 0.3749], ["Al", "2b", 0, 0.5, 0.5], ["Al", "2d", 0.5, 0, 0.5]], "relaxed_in": "r²SCAN", "starting_structure": "a calculated one from the Alexandria database"}, "ground_state": {"method": "r²SCAN", "program": "our DFT code", "energy_above_hull_meV_per_atom": 82, "magnetic_order": "none"}, "notes_on_the_results": {"notes": ["Within 1.5 eV of the Fermi level the density of states, per eV and atom and averaged over about 0.1 eV, is highest (0.42) at −0.80 eV. Within 1.5 eV of the Fermi level it is lowest (0.28) at −0.10 eV.", "The rest of the states lies in shells that aren't named, such as most elements' outer s, or in no orbital, as between the atoms. At the Fermi level it is so large that the named shells are a poor description. Most metals' empty p shells aren't projected on, so their neighbours' counts and shares take in part of that weight."]}, "run_times": {"this_property": ["Our DFT code, r²SCAN single point with density of states (18 atoms, 6×6×6 k-mesh, 11×11×11 k-mesh for the density of states): 48 s on 16 vCPUs (AMD EPYC)."]}}